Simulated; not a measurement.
{"formula": "CuBeGaSe3", "space_group": "Cm", "property": "point defect", "of": {"defect": "V on Cu's site"}, "method": {"name": "DD-RSH-CAM supercell at one k-point, with the atoms held where r²SCAN left them after a search in PBEsol, and corrected for its size", "program": "Our DFT code for the hybrid's energies, with VASP 6.6.1 for the search and the defect's orbitals, our DFT code for the band gap and the permittivities, and pydefect 0.10.1 for the correction", "known_error": "Only four levels of V to Ni in semiconductors were checked, which were 0.5 eV from measured ones on average and up to 1.2. Those checks against measurement, and any on this hybrid's levels in the notes, took its energies from VASP, and weren't repeated with our DFT code's, which are used here."}, "notes": ["Charges from +4 to −2 were calculated, in a supercell of 54 atoms whose images lie 11.5 Å apart. There, at one mean-value k-point, away from Γ, VASP relaxed 43 defect structures with PBEsol, and then, with r²SCAN, the best at each charge that the defect held. A relaxation stops, often at its first step in the second functional, once it is predicted to gain under 4 meV more in the first or 8 meV in the second, and that gain is counted. One that runs out of steps may have up to 50 meV left. The size correction (after Kumagai and Oba) uses a static permittivity of 9.7 to 10.3 by axis.", "Where V has a partly filled d or f shell, its levels are less sure, since its structures and spins come from semilocal functionals, and a hybrid too can misplace such a shell.", "Only the nearest neighbours are listed, so longer bonds may be left out.", "The remaining notes are on the crystal's structure and ground state.", "r²SCAN puts Cu's and Ag's filled d levels too high, so such a compound's gap is typically 0.6 to 1.1 eV too narrow, and can close."], "values": {"host_band_gap_eV": 2.34, "stable_charges": [1, 0], "transition_levels": [{"charges": "+1/0", "above_valence_band_eV": 2.11, "below_conduction_band_eV": 0.22}]}, "structure": {"cell": {"a": 12.736, "b": 3.841, "c": 5.482, "beta": 115.42}, "sites": [["Cu", "2a", 0, 0, 0], ["Be", "2a", 0.3395, 0, 0.3417], ["Ga", "2a", 0.6694, 0, 0.6829], ["Se", "2a", 0.1771, 0, 0.4139], ["Se", "2a", 0.4933, 0, 0.7338], ["Se", "2a", 0.8373, 0, 0.1153]], "relaxed_in": "r²SCAN", "starting_structure": "a calculated one, made by putting other elements into a structure from the Materials Project or the Crystallography Open Database and relaxing it with the learned potential PET-OMat"}, "ground_state": {"method": "r²SCAN", "program": "our DFT code", "energy_above_hull_meV_per_atom": 27, "magnetic_order": "none"}, "notes_on_the_results": {"notes": ["VASP then ran DD-RSH-CAM on five of the defect's structures and on the perfect cell, with the atoms held. Those are the states that were stable in r²SCAN or might become so, with any other spin that lay lowest in PBEsol but that neither of the two could hold, and the hybrid hasn't tested any other charge. The valence-band top is the perfect cell's highest level, moved by r²SCAN's step from its k-point to the true top, and the gap of 2.3 eV is DD-RSH-CAM's by our DFT code. DD-RSH-CAM's share of exact exchange falls from 100% at short range to 13% at long range, which is the inverse of the crystal's electronic permittivity, and is half way between at 0.4 Å. In our tests DD-RSH-CAM gives Cu₂O its measured gap, but makes those of CuCl, CuBr and CuI 0.5 to 0.8 eV too wide. Our DFT code then ran each of VASP's DD-RSH-CAM supercells again, with its own PAW files, starting from VASP's spins, and sought no other spin. The hybrid's energies and forces, the potentials for its size corrections and the perfect cell's levels are all our DFT code's. VASP's runs give only the shapes and heights of the defect's orbitals, which decide whether a state counts, and the atoms' shares of the spin.", "As the Fermi level rises through the gap, the defect's charge goes from +1 to 0. (+1/0) lies 2.11 eV above the valence-band top and 0.22 eV below the conduction-band bottom. No negative state was found to be stable in the gap (though the crossing (0/−2) lies only 0.08 eV inside the conduction band).", "Counting from the valence-band top, the study from r²SCAN's energies, in HSE06's gap of 1.8 eV, has (+2/+1) at 0.06 eV; (+1/0) at 1.35 eV; (0/−2) at 1.79 eV. That puts (+2/+1) 1.74 eV, (+1/0) 0.45 eV and (0/−2) 0.01 eV below HSE06's conduction-band bottom.", "At a charge of +1, with three unpaired electrons and 95% of the atoms' spin on one V, it has 4 Se at 2.48 to 2.55 Å, where Cu had 4 Se at 2.39 to 2.42 Å. At a charge of 0, with four unpaired electrons and 90% of the atoms' spin on one V, it has 4 Se at 2.45 to 2.53 Å, where Cu had 4 Se at 2.39 to 2.42 Å."]}, "run_times": {"this_property": ["Our DFT code, r²SCAN DFPT permittivity and Born charges with their ground state (6 atoms, 192 k-points, 1,296-point k-mesh for the density and further k-points of its own for the field's response): 89 s on 16 vCPUs (AMD EPYC).", "Our DFT code, RPA@r²SCAN dielectric matrix at one q-point with its ground state (6 atoms, 6 k-points, 1,087 empty bands, 150 eV screening cutoff): 31 s on 16 vCPUs (AMD EPYC).", "Our DFT code, DD-RSH-CAM single point (6 atoms, 135 k-points): 72 s on 16 vCPUs (AMD EPYC).", "Our DFT code, DD-RSH-CAM's screened stand-in single point with band energies (6 atoms, 135 k-points, bands at 4 k-points): 1.9 min on 16 vCPUs (AMD EPYC).", "Our DFT code, r²SCAN single point (6 atoms, 72 k-points): 5 s on 4 vCPUs (AMD EPYC 9R45).", "Our DFT code, HSE06 single point with band energies (6 atoms, 135 k-points, bands at 4 k-points): 91 s on 16 vCPUs (AMD EPYC).", "Our DFT code, r²SCAN single point with band energies (6 atoms, 144 k-points, bands at 4 k-points): 9 s on 4 vCPUs (AMD EPYC).", "Our DFT code, r²SCAN DFPT Γ-point phonons, permittivity and Born charges with their ground state (6 atoms, 192 k-points, 1,296-point k-mesh for the density and further k-points of its own for the field's response): 2.0 min on 16 vCPUs (AMD EPYC).", "pydefect, finite-size charge corrections, 51 runs: 2 to 4 s each on 4 vCPUs, summing to 2.1 min.", "Our DFT code, DD-RSH-CAM single point of a supercell, 6 runs (54 atoms, 1 k-point): from 2.3 min to 8.0 min (spin-polarised) on 4 vCPUs (Intel Xeon), summing to 36 min.", "Its runs, timed or not, include those on the perfect crystal, and the semilocal search for the defect's structures."]}}